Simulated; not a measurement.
{"formula": "(C6H8N4)I2", "space_group": "C2/m", "property": "relaxed structure and formation energy", "method": {"name": "r²SCAN+rVV10", "program": "dft", "known_error": "On molecular and organic crystals with hydrogen in our tests, none with a Hubbard U, it put 14 formation energies 0.1 eV per atom below their measured enthalpies, and made volumes 5% too small, on average. Its competing phases and elements may have used any of our builds. Put on one zero, their energies agreed within 0.13 meV per atom in nine of ten, but about one magnetic run in fifty ended in another state."}, "notes": ["The values with spin–orbit coupling rest on a further run, with no atom moved. All the others leave it out.", "The hull is built from a list of measured and predicted phases of these elements, in the same method. Most of those were relaxed by a learned potential and then loosely by DFT, which in a few left the potential's cell as it was.", "The formation energy leaves out zero-point energy, which matters with so much hydrogen, and in our tests those of compounds rich in N–H bonds lay 0.06 to 0.19 eV per atom below their measured enthalpies.", "The cohesive energy is relative to free atoms, and not to free molecules.", "An organic compound can lie far above the hull and still keep, since its bonds change only over high barriers.", "A label such as C1 counts that element's sites, in the structure's order.", "The formation energy is relative to graphite, H₂ molecules, N₂ molecules and solid I₂.", "In a crystal of molecules, the gap in r²SCAN+rVV10 was typically 35 to 45% narrower than by G₀W₀ in our tests.", "With spin–orbit coupling a gap in r²SCAN+rVV10 is usually too narrow, so it needn't be nearer the real one than the gap without."], "structure": {"cell": {"a": 13.469, "b": 7.499, "c": 5.145, "beta": 107.75}, "sites": [["C", "4i", 0.0367, 0, 0.1359], ["C", "8j", 0.0796, 0.1484, 0.2951], ["H", "8j", 0.0679, 0.2896, 0.257], ["H", "8j", 0.1863, 0.1592, 0.6987], ["N", "8j", 0.1442, 0.0891, 0.5299], ["I", "4i", 0.3422, 0, 0.1441]], "relaxed_in": "r²SCAN+rVV10", "before_relaxation": {"source": "a measured one from the Crystallography Open Database", "space_group": "C2/m", "cell": {"a": 13.82, "b": 7.521, "c": 5.232, "beta": 108.97}, "sites": [["C", "4i", 0.0368, 0, 0.1377], ["C", "8j", 0.079, 0.1476, 0.2938], ["H", "8j", 0.062, 0.27, 0.262], ["H", "8j", 0.184, 0.159, 0.657], ["N", "8j", 0.1426, 0.0888, 0.5283], ["I", "4i", 0.3399, 0, 0.1421]]}}, "values": {"formation_energy_eV_per_atom": -0.065, "energy_above_hull_meV_per_atom": 240, "cohesive_energy_eV_per_atom": 4.42, "band_gap_eV": 3.05, "gap_is_direct": false, "least_direct_gap_eV": 3.07, "density_g_per_cm3": 2.62, "volume_Å3_per_atom": 12.37, "magnetic_order": "none", "formation_energy_with_spin_orbit_eV_per_atom": -0.062, "band_gap_with_spin_orbit_eV": 2.79, "least_direct_gap_with_spin_orbit_eV": 2.85, "dimensions_of_bonding": 0, "is_polar": false, "nearest_neighbours_Å": {"H–N": 1.03, "C–H": 1.08, "C–C": 1.4, "H–I": 2.74}, "neighbours": {"C1": "3 C (2 at 1.40 and 1 at 1.45 Å)", "C2": "1 H at 1.08 Å, 1 N at 1.33 Å and 1 C at 1.40 Å (N–C–C 108°)", "H1": "1 C at 1.08 Å", "H2": "1 N at 1.03 Å, facing 1 I at 2.74 Å (N–H···I 130°)", "N": "1 H at 1.03 Å, 1 C at 1.33 Å and 1 N at 1.34 Å (C–N–N 110°)", "I": "2 H at 2.74 Å (137° apart)"}, "lowest_mixture_of_other_formulas": [{"formula": "NH4I", "space_group": "P4/nmm", "share_of_atoms": 0.6, "formation_energy_eV_per_atom": -0.499, "structure_is_from": "the Materials Project"}, {"formula": "C", "share_of_atoms": 0.3}, {"formula": "N2", "space_group": "P4_2/mnm", "share_of_atoms": 0.1, "formation_energy_eV_per_atom": -0.047, "structure_is_from": "the Materials Project"}], "energy_above_that_mixture_meV_per_atom": 240}, "measured": ["Measured at an unlisted temperature: a = 13.820 Å, b = 7.521 Å, c = 5.232 Å and β = 108.97° (Boldog et al., Crystal Growth & Design, 2009; COD 4509501). The relaxed volume is 3.8% smaller. In the measured cell, the relaxed fractional coordinates put every atom but H within 0.03 Å of its measured place, and every H within 0.21 Å. A measured place of H is often rough, above all where it was found with X-rays, which hardly see H and put it too near the atom that it is bonded to."], "notes_on_the_results": {"notes": ["DFT reaches this structure both by itself and after a learned potential has taken the relaxation's first steps. No distortion of lower symmetry was looked for, except any that an order of spins or orbitals brings, so the crystal may be unstable against one.", "The strongest bonds, judged by their lengths, form separate C₆H₈N₄ groups and single I atoms, and the shortest contact between those is H–I at 2.74 Å. Between atoms other than H it is C–N at 3.43 Å.", "No other structure of this formula was found to lie lower.", "No moments survive from a start with parallel spins.", "The band gap is indirect, from Γ to a point near k = (0, 0.61, 0). The least direct gap lies at a point near k = (0, 0.61, 0). Here k is in the reciprocal axes of the conventional cell."]}, "run_times": {"relaxation_and_ground_state": ["The learned potential PET-MAD, first guess at the structure, which DFT may not use (20 atoms): 22 s on 4 vCPUs (AMD EPYC).", "r²SCAN+rVV10 single point, 2 runs (20 atoms, 36 k-points, spin-polarised): 5 to 6 s each on 16 vCPUs (AMD EPYC).", "r²SCAN+rVV10 single point (20 atoms, 24 k-points): 7 s on 4 vCPUs (AMD EPYC).", "r²SCAN+rVV10 relaxation, 5 runs (20 atoms): from 6 s (36 k-points, 2 steps) to 12 s (36 k-points, 11 steps) on 16 vCPUs (AMD EPYC), summing to 47 s.", "r²SCAN+rVV10 single point with band energies, 2 runs (20 atoms, 36 k-points): 7 s (bands at 94 k-points) and 7 s (bands at 30 k-points) on 16 vCPUs (AMD EPYC).", "r²SCAN+rVV10+SOC single point with band energies, 2 runs (20 atoms, 24 k-points): 7 s (bands at 11 k-points) and 7 s (with a search for the band edges over many further k-points) on 16 vCPUs (AMD EPYC).", "Together these used 25 vCPU-minutes."]}}